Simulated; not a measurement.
{"formula": "Au3In2", "space_group": "P-3m1", "property": "core-level shift in X-ray photoemission", "of": {"line": "In 3d", "reference": "indium, in space group 139"}, "method": {"name": "r²SCAN without spin–orbit coupling, with a core electron lifted to the Fermi level on one atom in a supercell of 40 atoms, and the valence electrons relaxed (ΔSCF). Our own script subtracts the reference crystal's result", "program": "VASP 6.6.1", "known_error": "In our tests on 43 lines of metals it missed the measured shifts by 0.3 eV on average, and Pd's and Pt's in intermetallics were about 0.6 too high."}, "notes": ["A positive shift is a higher binding energy than the reference's. The initial-state part is from the level's depth in the ground state, and the screening part is positive where the hole is screened less well than in the reference. Satellites, vibrations and surfaces are left out.", "The level's depth is from the crystal's own cell, and the screening part from two runs of the supercell with the same settings, with the hole and without. There the hole's atom is a species of its own, and the others may have softer PAW files.", "The reference was calculated at its measured structure."], "values": {"binding_energy_from_the_fermi_level_eV": 444.03, "binding_energy_shift_eV": 0.13, "initial_state_part_eV": 0.06, "screening_part_eV": 0.08, "counted_from": "the Fermi level", "reference_counted_from": "the Fermi level"}, "structure": {"cell": {"a": 4.62, "c": 5.736}, "sites": [["Au", "1a", 0, 0, 0], ["Au", "2d", "1/3", "2/3", 0.1941], ["In", "2d", "1/3", "2/3", 0.6788]], "relaxed_in": "r²SCAN", "starting_structure": "a calculated one from the Materials Project"}, "ground_state": {"method": "r²SCAN", "program": "our DFT code", "energy_above_hull_meV_per_atom": 7, "magnetic_order": "none"}, "run_times": {"this_property": ["VASP, r²SCAN ground state with its core levels, 2 runs: 42 s (1 atom, 20×20×20 k-mesh) and 82 s (5 atoms, 972 k-points) on 16 vCPUs.", "VASP, r²SCAN ΔSCF core-level binding energy from a ground state and a core-hole run, 2 runs: 3.8 min (40 atoms, 36 k-points) and 4.8 min (27 atoms, 75 k-points) on 16 vCPUs.", "Together these used 2.9 vCPU-hours.", "Its runs, timed or not, include those on its reference."]}}